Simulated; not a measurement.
{"formula": "Bi2FeInO6", "space_group": "R3", "property": "altermagnetism and spin splitting", "method": {"name": "r²SCAN+U (U = 2.5 eV on Fe)", "program": "dft", "known_error": "Its classing of a given order agreed with a second analysis for all 137 antiferromagnets in our tests, so it is as sure as the calculated order and structure."}, "notes": ["The values leave out spin–orbit coupling.", "The remaining notes are on the crystal's structure and ground state.", "In our tests on oxides, the gap in r²SCAN with a U missed measured ones by 0.5 eV on average, and was about as often too wide as too narrow.", "r²SCAN+U can choose the wrong magnetic order, or give one to a crystal that really has none."], "structure": {"cell": {"a": 5.732, "c": 14.276}, "sites": [["Bi", "3a", 0, 0, 0], ["Bi", "3a", 0, 0, 0.4986], ["Fe", "3a", 0, 0, 0.2174], ["In", "3a", 0, 0, 0.7186], ["O", "9b", 0.0976, 0.3484, 0.2776], ["O", "9b", 0.0997, 0.7285, 0.7812]], "relaxed_in": "r²SCAN+U (U = 2.5 eV on Fe)", "starting_structure": "a calculated one from the Alexandria database"}, "values": {"is_altermagnet": false, "largest_spin_moment_within_a_sphere_μB": 3.96}, "ground_state": {"method": "r²SCAN+U", "program": "dft", "energy_above_hull_meV_per_atom": 38, "magnetic_order": "antiferromagnetic"}, "notes_on_the_results": {"notes": ["In the calculated order, spins are opposed in 2/3 of the Fe–Fe pairs at 5.73 Å and in 2/3 at 5.80 Å. The real crystal's pattern can be another.", "It isn't an altermagnet, since a translation takes one spin's atoms to the other's, which makes the two spins' bands the same at every k-point. None of the orders that were searched is one."]}}